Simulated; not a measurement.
{"material": "amorphous Al₅₂Si₄₈ oxide", "family": "silicate glasses and oxynitrides", "design": {"base": "Al", "second": "Si", "second_percent": 48, "third": null, "third_percent": 0, "fourth": null, "fourth_percent": 0, "nitrogen": 0}, "nominal_atomic_percent": {"Al": 18.98, "O": 63.5, "Si": 17.52}, "method": "One cell of this glass, which learned potentials quenched from the melt and DFT then relaxed. One cell's values scatter about the glass's. Springs kept the hot anions from pairing. So fast a quench leaves more disorder than a real glass has, and the composition may really crystallise or unmix. VASP then calculated the cells in r²SCAN+rVV10 at one k-point, without spin. A cell counts as relaxed if no force is over 0.15 eV/Å. A learned potential proposes how the ions follow a strain or a field, and directions in which it slides are pinned. That can leave one cell's modulus a fifth too high. The moduli are Voigt's averages, an upper bound. Neighbours are counted within 1.32 times the cation's usual distance to its three nearest anions, and their means are over the cations. The mean bond length averages each kind of bond's median. The formation energy is from the elements' crystals and molecules, whose runs had their own cutoff and k-meshes, with no correction. The electrons' responses are plain r²SCAN's. The spectrum is of independent electrons on a finer mesh, with the empty bands raised by HSE06's shift. Tauc's line is fitted where α is 30,000 to 200,000 per cm, and no gap is given where it ends well below the cells' lowest transitions. The index is at 633 nm, from ε∞ in a finite field, with that spectrum's dispersion.", "check_against_measurements": {"summary": "Against measurements on dense films and bulk glasses of oxides and oxynitrides, this method's mean error, and its root-mean-square error in a change, were: density 1% low and 5% (45 cases); Young's modulus 18% low and 21% (29 cases); index 1% high and 3% (34 cases); dielectric constant κ 3% low and 37% (76 cases); Tauc gap 13% low and 23% (31 cases, and 1 with no value). Over amorphous materials of all sorts, they were 1% high and 2% for 50 bond lengths, and 1% high and 13% for 53 coordination numbers. No formation energy or thermal conductivity was compared.", "properties": {"density": {"bar": "met", "least_change_taken_as_resolved": "12%"}, "Young's modulus": {"bar": "missed, with an error in a change of 21% (23% among films), against a bar of 11% and 64% for predicting no change", "least_change_taken_as_resolved": "26%"}, "refractive index": {"bar": "missed, with an error in a change of 4.1% among films, against a bar of 3.5% and 19% for predicting no change", "least_change_taken_as_resolved": "7%"}, "dielectric constant κ": {"bar": "missed, with an error in a change of 37% (45% among films), against a bar of 15% and 90% for predicting no change", "least_change_taken_as_resolved": "45%"}, "Tauc gap": {"bar": "missed, with an error in a change of 23%, against a bar of 9% and 39% for predicting no change", "least_change_taken_as_resolved": "26%"}, "mean bond length": {"bar": "missed, with an error in a change of 2.7% among films, against a bar of 2% and 22% for predicting no change", "least_change_taken_as_resolved": "4%"}, "mean coordination number": {"bar": "missed, with an error in a change of 13% (15% among films), against a bar of 10% and 69% for predicting no change", "least_change_taken_as_resolved": "17%"}}}, "atoms_in_the_cell": {"Al": 18, "O": 61, "Si": 17}, "density_g_per_cm3": 2.792, "youngs_modulus_gpa": 108.343, "mean_coordination": 4.229, "mean_bond_length_angstrom": 1.719, "formation_energy_ev_per_atom": -3.048, "static_dielectric_constant": 6.068, "refractive_index": 1.597, "tauc_gap_ev": 6.151, "bulk_modulus_gpa": 68.936, "shear_modulus_gpa": 43.755, "electronic_dielectric_constant": 2.517, "hse06_gap_between_levels_at_gamma_ev": 5.962, "failures": [], "structure_from_the_learned_potential": {"cubic_cell_side_angstrom": 10.526, "positions_angstrom": {"Al": [[8.586, 10.351, 9.233], [4.543, 8.143, 10.151], [5.662, 6.131, 8.68], [7.676, 1.709, 6.924], [1.537, 7.305, 7.489], [6.641, 3.705, 2.676], [0.108, 0.106, 3.013], [8.862, 6.67, 7.275], [10.31, 2.68, 5.078], [2.225, 2.078, 4.367], [6.574, 5.224, 5.494], [10.303, 7.557, 2.626], [4.988, 5.24, 0.785], [2.966, 4.752, 8.798], [1.928, 2.72, 7.342], [7.349, 0.535, 3.401], [3.137, 0.22, 6.358], [3.976, 4.945, 6.334]], "O": [[7.531, 4.366, 4.125], [2.056, 10.036, 5.236], [10.526, 2.111, 0.789], [1.93, 0.946, 7.517], [1.916, 0.506, 9.965], [9.533, 4.594, 9.807], [6.214, 5.476, 2.194], [0.155, 9.016, 3.768], [7.026, 8.016, 2.107], [1.677, 5.526, 9.991], [5.007, 9.722, 0.012], [9.478, 8.68, 1.578], [5.661, 6.762, 10.454], [5.084, 3.511, 1.579], [0.92, 7.642, 5.932], [4.541, 4.877, 9.516], [9.271, 6.529, 3.57], [1.762, 8.886, 8.217], [4.838, 7.747, 8.364], [2.753, 6.009, 7.542], [5.804, 1.686, 10.304], [1.425, 0.314, 1.925], [3.548, 5.682, 4.825], [7.647, 6.106, 8.574], [10.13, 4.168, 4.259], [9.023, 0.796, 2.538], [0.573, 1.454, 4.053], [10.516, 6.301, 8.088], [3.071, 2.962, 3.207], [2.927, 7.736, 0.086], [3.44, 3.591, 7.451], [7.056, 4.182, 10.305], [4.33, 10.052, 7.317], [3.766, 1.523, 5.245], [6.536, 6.685, 4.529], [8.411, 6.557, 0.51], [7.343, 2.732, 8.269], [2.344, 7.829, 3.788], [7.873, 9.046, 10.11], [6.419, 8.64, 6.512], [9.046, 2.18, 6.056], [4.223, 1.056, 1.763], [6.232, 2.042, 3.715], [5.574, 5.587, 6.97], [0.941, 6.727, 1.674], [4.687, 7.499, 3.069], [6.134, 1.465, 6.205], [1.446, 2.949, 5.723], [2.534, 2.639, 0.696], [6.645, 0.163, 1.871], [4.041, 8.031, 5.724], [3.378, 5.529, 1.426], [8.44, 5.533, 5.994], [7.83, 10.163, 4.858], [1.124, 3.774, 8.475], [10.235, 10.462, 8.827], [8.3, 1.456, 10.309], [5.239, 3.844, 5.311], [8.046, 3.03, 1.813], [8.892, 8.306, 6.742], [7.9, 0.03, 7.566]], "Si": [[1.485, 1.368, 0.726], [1.394, 8.644, 4.798], [6.209, 6.933, 2.985], [4.899, 8.61, 6.966], [8.953, 5.207, 4.39], [3.721, 7.182, 4.336], [2.257, 6.491, 0.835], [7.803, 9.409, 6.308], [1.28, 10.345, 8.664], [3.739, 2.606, 1.81], [8.123, 8.143, 0.904], [5.32, 2.235, 5.112], [8.127, 5.394, 9.997], [5.432, 0.454, 0.86], [0.365, 5.046, 9.119], [7.035, 2.571, 9.801], [9.006, 1.888, 1.273]]}}, "structure_relaxed_by_dft": {"cubic_cell_side_angstrom": 10.487, "positions_angstrom": {"Al": [[8.571, 10.364, 9.182], [4.518, 8.086, 10.099], [5.633, 6.061, 8.656], [7.679, 1.772, 6.918], [1.567, 7.285, 7.489], [6.592, 3.683, 2.694], [10.423, 10.479, 2.87], [8.826, 6.678, 7.259], [10.28, 2.619, 5.011], [2.127, 1.608, 4.334], [6.549, 5.186, 5.484], [10.285, 7.517, 2.675], [4.958, 5.193, 0.802], [2.943, 4.687, 8.75], [1.908, 2.668, 7.271], [7.253, 0.507, 3.349], [3.231, 0.241, 6.398], [3.935, 4.924, 6.269]], "O": [[7.52, 4.324, 4.132], [2.112, 10.22, 5.109], [10.454, 2.091, 0.76], [1.984, 0.902, 7.532], [1.951, 0.51, 9.97], [9.468, 4.581, 9.758], [6.211, 5.449, 2.187], [0.144, 8.975, 3.798], [7.074, 7.995, 2.131], [1.655, 5.478, 9.956], [4.985, 9.685, 10.385], [9.505, 8.727, 1.642], [5.637, 6.712, 10.425], [5.003, 3.485, 1.669], [1.075, 7.781, 5.936], [4.503, 4.819, 9.496], [9.223, 6.5, 3.575], [1.804, 8.833, 8.265], [4.802, 7.664, 8.325], [2.743, 5.964, 7.506], [5.731, 1.725, 10.257], [1.365, 0.279, 1.926], [3.512, 5.753, 4.803], [7.613, 6.134, 8.554], [10.148, 4.172, 4.297], [8.863, 0.772, 2.433], [0.36, 1.321, 3.969], [10.486, 6.288, 8.039], [2.925, 2.688, 3.252], [2.909, 7.686, 0.089], [3.408, 3.559, 7.377], [6.979, 4.232, 10.28], [4.396, 10.015, 7.369], [3.833, 1.465, 5.252], [6.501, 6.651, 4.527], [8.462, 6.592, 0.51], [7.279, 2.808, 8.233], [2.41, 7.963, 3.73], [7.903, 9.063, 10.094], [6.474, 8.565, 6.569], [9.068, 2.252, 6.112], [4.126, 1.001, 1.687], [6.203, 2.023, 3.681], [5.54, 5.525, 6.947], [0.925, 6.698, 1.685], [4.717, 7.519, 3.019], [6.163, 1.525, 6.184], [1.454, 2.682, 5.641], [2.479, 2.67, 0.715], [6.526, 0.117, 1.839], [4.088, 8.12, 5.663], [3.355, 5.498, 1.455], [8.407, 5.525, 5.996], [7.772, 10.109, 4.806], [1.108, 3.742, 8.405], [10.229, 10.441, 8.821], [8.226, 1.487, 10.226], [5.184, 3.853, 5.217], [7.989, 3.067, 1.77], [8.937, 8.308, 6.699], [7.903, 0.072, 7.52]], "Si": [[1.462, 1.368, 0.751], [1.454, 8.751, 4.752], [6.223, 6.907, 2.973], [4.937, 8.574, 6.97], [8.937, 5.172, 4.407], [3.746, 7.237, 4.293], [2.235, 6.443, 0.839], [7.816, 9.394, 6.278], [1.319, 10.299, 8.677], [3.661, 2.553, 1.857], [8.153, 8.17, 0.927], [5.3, 2.234, 5.084], [8.087, 5.424, 9.981], [5.355, 0.442, 0.795], [0.347, 5.011, 9.068], [6.959, 2.616, 9.757], [8.927, 1.909, 1.23]]}}, "run_times": ["melt and quench on the learned potential PET-MAD-S 1.6 (with VASP's single points, to correct its pressure), 6 runs (96 to 104 atoms): 4,679 to 5,391 s each on 4 vCPUs (AMD EPYC).", "r²SCAN+rVV10 relaxation in VASP, 6 runs (96 to 104 atoms): 183 to 563 s each on 16 vCPUs (AMD EPYC).", "r²SCAN response to a field in VASP, 4 runs (96 to 104 atoms): 742 to 1,303 s each on 16 vCPUs (AMD EPYC).", "r²SCAN+rVV10 force constants in VASP, 4 runs (96 to 104 atoms): 412 to 605 s each on 16 vCPUs (AMD EPYC, Intel Xeon).", "r²SCAN+rVV10 elastic constants in VASP, 6 runs (96 to 104 atoms): 475 to 1,056 s each on 16 vCPUs (AMD EPYC, Intel Xeon).", "HSE06 levels in VASP, 4 runs (96 to 104 atoms): 97 to 135 s each on 16 vCPUs (AMD EPYC).", "r²SCAN optical spectrum in VASP, 4 runs (96 to 104 atoms): 302 to 648 s each on 16 vCPUs (AMD EPYC, Intel Xeon).", "r²SCAN response to a field in VASP (again, by damped steps, as the Born charges had missed their sum rule) (104 atoms): 1,266 s on 16 vCPUs (Intel Xeon)."]}